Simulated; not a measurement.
{"formula": "TiMo3Mn2B4", "space_group": "Amm2", "property": "plasma frequency and Fermi velocity", "method": {"name": "r²SCAN", "program": "The DFT code and BoltzTraP2 26.3.1", "known_error": "In our tests on 28 metals, its plasma frequencies missed the measured ones by 13% in the median and were mostly too high, most of all in the magnets Fe and FeSn, at 1.7 and 2.6 times the measured."}, "notes": ["BoltzTraP2 interpolated the bands from 1152 irreducible k-points. The sums over the Fermi surface are at 300 K, without spin–orbit coupling. The plasma frequency is Drude's, unscreened. All electrons are taken to have one mean free path λ, which isn't calculated. Correlations that make electrons heavier are left out.", "These are the figures of the magnetic order that is given, and can change much with that order.", "The remaining notes are on the crystal's structure and ground state.", "r²SCAN can give a metal moments that are too large, or that the real one lacks, and can choose the wrong order."], "values": {"plasma_frequency_eV": 2.06, "rms_fermi_velocity_1e5_m_per_s": 2.12, "resistivity_times_mean_free_path_1e-16_ohm_m2": 28.3, "lowest_plasma_frequency_eV": 1.95, "highest_plasma_frequency_eV": 2.15, "resistivity_times_mean_free_path_along_best_axis_1e-16_ohm_m2": 27.4, "resistivity_times_mean_free_path_along_worst_axis_1e-16_ohm_m2": 29.4}, "structure": {"cell": {"a": 3.165, "b": 8.159, "c": 8.248}, "sites": [["Ti", "2a", 0, 0, 0], ["Mo", "2a", 0, 0, 0.3577], ["Mo", "4d", 0, 0.1776, 0.6785], ["Mn", "4e", 0.5, 0.2481, 0.9277], ["B", "2b", 0.5, 0, 0.5662], ["B", "2b", 0.5, 0, 0.7883], ["B", "4e", 0.5, 0.1101, 0.1777]], "relaxed_in": "r²SCAN", "starting_structure": "a calculated one, made by putting other elements into a structure from the Materials Project or the Crystallography Open Database and relaxing it with the learned potential PET-OMat"}, "ground_state": {"method": "r²SCAN", "program": "dft", "energy_above_hull_meV_per_atom": 24, "magnetic_order": "antiferromagnetic"}, "notes_on_the_results": {"notes": ["The plasma frequency is 2.15 eV along b, 2.06 along c and 1.95 along a, with a root mean square of 2.06. On their own k-mesh, these sums have 0.38 states per eV and atom at the Fermi level.", "The resistivity times λ is 27.4 × 10⁻¹⁶ Ω m² along b, 28.2 along a and 29.4 along c, with a harmonic mean of 28.3."]}, "run_times": {"this_property": ["r²SCAN single point with band energies, 9 runs (20 atoms, 400 k-points, spin-polarised): from 44 s (bands at 74 k-points) to 1.9 min (bands at 320 k-points) on 16 vCPUs (AMD EPYC), summing to 13 min.", "BoltzTraP2, band interpolation and Boltzmann transport, 4 runs (20 atoms, 16 bands): from 4 s (74 irreducible k-points) to 11 s (1,152 irreducible k-points) on 4 vCPUs (AMD EPYC), summing to 24 s.", "Together these used 3.5 vCPU-hours."]}}